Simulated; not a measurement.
{"formula": "CsYMnS3", "space_group": "Cmcm", "property": "effective masses", "method": {"name": "r²SCAN+rVV10 without spin–orbit coupling or phonons, as the bare bands' conductivity masses, averaged over each edge's carriers at 300 K", "program": "The DFT code and BoltzTraP2 26.3.1", "known_error": "We have no test on magnets or on bands as narrow as its holes', whose masses depend strongly on the functional, and whose real carriers often hop as small polarons."}, "notes": ["A carrier's mass is the harmonic mean over directions.", "The distance to the next band is the least at one k-point, among the states within 0.1 eV of the edge.", "The masses are averaged over magnetic domains.", "The moments are held in their order, which a real crystal may have lost at 300 K. Another order, even of nearly the same energy, can halve or double a heavy mass.", "The remaining notes are on the crystal's structure and ground state.", "Without a U, the gap in r²SCAN+rVV10 of a compound with moments on an open d shell can be several times too narrow.", "r²SCAN+rVV10 can choose the wrong magnetic order, or give one to a crystal that really has none."], "values": {"electron_mass_mₑ": 2.5, "electron_masses_by_direction_mₑ": {"along c": 1.6, "along a": 2.0, "along b": 18}, "electron_density_of_states_mass_mₑ": 3.3, "effective_density_of_conduction_states_at_300_K_per_cm3": 1.5e+20, "distance_to_the_next_conduction_band_of_its_spin_eV": 0.05, "hole_mass_mₑ": 4.9, "hole_masses_by_direction_mₑ": {"along a": 4.0, "along b": 5.4, "along c": 5.6}, "hole_density_of_states_mass_mₑ": 7.4, "effective_density_of_valence_states_at_300_K_per_cm3": 5.1e+20, "distance_to_the_next_valence_band_of_its_spin_eV": 0.0}, "structure": {"cell": {"a": 4.026, "b": 15.242, "c": 10.645}, "sites": [["Cs", "4c", 0, 0.2628, 0.25], ["Y", "4a", 0, 0, 0], ["Mn", "4c", 0, 0.5409, 0.25], ["S", "4c", 0, 0.9518, 0.25], ["S", "8f", 0, 0.3837, 0.5573]], "relaxed_in": "r²SCAN+rVV10", "starting_structure": "a calculated one, made by putting other elements into a structure from the Materials Project or the Crystallography Open Database and relaxing it with the learned potential PET-OMat"}, "ground_state": {"method": "r²SCAN+rVV10", "program": "dft", "energy_above_hull_meV_per_atom": 0, "magnetic_order": "antiferromagnetic"}, "notes_on_the_results": {"notes": ["The magnetic cell is twice as large as the crystal's primitive cell. That folds the bands, so the next band can be the same one, brought from another wavevector."]}, "run_times": {"this_property": ["r²SCAN+rVV10 single point with band energies, 7 runs (24 atoms, 60 k-points, spin-polarised): from 29 s (bands at 2 k-points) to 2.6 min (bands at 320 k-points) on 16 vCPUs, summing to 10 min.", "BoltzTraP2, band interpolation and Boltzmann transport (24 atoms, 20 bands, 658 irreducible k-points): 18 s on 4 vCPUs (Intel Xeon).", "Together these used 2.7 vCPU-hours."]}}